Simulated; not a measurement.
{"formula": "Mn2Co5SiB2", "space_group": "P4/mbm", "property": "relaxed structure and formation energy", "method": {"name": "r²SCAN", "program": "dft", "known_error": "On magnetic metals in our tests, it missed measured formation enthalpies by 0.08 eV per atom and volumes by 2% on average. Its competing phases and elements may have used any of our builds. Put on one zero, their energies agreed within 0.13 meV per atom in nine of ten, but about one magnetic run in fifty ended in another state."}, "notes": ["A learned potential took the relaxation's first steps, and DFT finished it. No distortion of lower symmetry was looked for, except any that an order of spins or orbitals brings, so the crystal may be unstable against one.", "The hull is built from a list of measured and predicted phases of these elements, in the same method. Most of those were relaxed by a learned potential and then loosely by DFT, which in a few left the potential's cell as it was.", "In our tests the cohesive energies of 22 transition metals missed by 0.4 eV per atom on average, and a compound carries its elements' errors in proportion.", "The states at the Fermi level are averaged over about 0.1 eV.", "A label such as Co1 counts that element's sites, in the structure's order.", "Our list of phases has no other structure of this formula, so none was compared.", "r²SCAN puts the magnetic metals Cr, Fe and Co too low in energy beside many of their compounds, so one that has been made can seem unstable, most of all where that element is among its competing phases. In our tests, the formation energies of CoSb, Co₂P, Zr₂Co, HfCo₂, FeGe, FeSi and Cr₃Si lay about 0.1 to 0.2 eV per atom above measured ones, but those of Pt's alloys with Cr or Fe (CrPt₃, FePt, FePt₃ and Fe₃Pt) lay about as far below.", "r²SCAN can give a metal moments that are too large, or that the real one lacks, and can choose the wrong order."], "values": {"formation_energy_eV_per_atom": -0.352, "energy_above_hull_meV_per_atom": 14, "cohesive_energy_eV_per_atom": 5.07, "band_gap_eV": 0.0, "states_at_fermi_level_per_eV_per_atom": 0.41, "unenhanced_sommerfeld_coefficient_mJ_per_K2_per_mol_of_atoms": 0.97, "density_g_per_cm3": 7.66, "volume_Å3_per_atom": 9.85, "magnetic_order": "ferromagnetic", "kind_of_order_is_decided_in_this_method": true, "net_moment_μB_per_formula_unit": 9.66, "dimensions_of_bonding": 3, "is_polar": false, "nearest_neighbours_Å": {"Co–B": 2.01, "Co–Si": 2.34, "Mn–B": 2.38}, "neighbours": {"Mn": "3 B (1 at 2.38 and 2 at 2.57 Å), 10 Co (2 at 2.51, 4 at 2.58 and 4 at 2.65 Å) and 2 Mn at 2.78 Å", "Co1": "4 B at 2.03 Å, 6 Co (4 at 2.49 and 2 at 2.78 Å) and 4 Mn at 2.51 Å", "Co2": "2 B at 2.01 Å (87° apart), 2 Si at 2.34 Å, 6 Co at 2.49 to 2.78 Å and 4 Mn (2 at 2.58 and 2 at 2.65 Å)", "Si": "8 Co at 2.34 Å [cube]", "B": "6 Co (4 at 2.01 and 2 at 2.03 Å) and 3 Mn (1 at 2.38 and 2 at 2.57 Å)"}, "shortest_distances_of_other_pairs_Å": {"Si–Si": 2.78, "Mn–Si": 3.11}, "lowest_mixture_of_other_formulas": [{"formula": "Co2MnSi", "space_group": "Fm-3m", "share_of_atoms": 0.4, "formation_energy_eV_per_atom": -0.49, "structure_is_from": "the Materials Project"}, {"formula": "MnCoB", "space_group": "Pmma", "share_of_atoms": 0.3, "formation_energy_eV_per_atom": -0.376, "structure_is_from": "Alexandria"}, {"formula": "CoB", "space_group": "Pnma", "share_of_atoms": 0.2, "formation_energy_eV_per_atom": -0.287, "structure_is_from": "the Materials Project"}, {"formula": "Co", "share_of_atoms": 0.1}], "energy_above_that_mixture_meV_per_atom": 14}, "structure": {"cell": {"a": 8.423, "c": 2.777}, "sites": [["Mn", "4g", 0.176, 0.676, 0], ["Co", "2c", 0, 0.5, 0.5], ["Co", "8j", 0.0681, 0.2127, 0.5], ["Si", "2a", 0, 0, 0], ["B", "4g", 0.3758, 0.8758, 0]], "relaxed_in": "r²SCAN", "before_relaxation": {"source": "a calculated one from the Alexandria database", "space_group": "P4/mbm", "cell": {"a": 8.477, "c": 2.787}, "sites": [["Mn", "4g", 0.1759, 0.6759, 0], ["Co", "2c", 0, 0.5, 0.5], ["Co", "8j", 0.0684, 0.2125, 0.5], ["Si", "2a", 0, 0, 0], ["B", "4g", 0.3754, 0.8754, 0]]}}, "notes_on_the_results": {"notes": ["The formation energy is relative to antiferromagnetic δ-Mn (lower in r²SCAN than its usual form), ferromagnetic fcc Co (lower in r²SCAN than its usual form), diamond Si and α-rhombohedral B.", "The relaxed crystal is itself among the listed phases, one from Alexandria."]}, "run_times": {"relaxation_and_ground_state": ["The learned potential PET-OMat, first guess at the structure, which DFT may not use (20 atoms): 12 s on 4 vCPUs (AMD EPYC).", "r²SCAN single point, 14 runs (spin-polarised): from 20 s (20 atoms, 162 k-points, light settings) to 4.9 min (40 atoms, 90 k-points, light settings) on 4 vCPUs, summing to 19 min.", "r²SCAN single point, 3 runs (40 atoms, 90 k-points, spin-polarised, light settings): 5 to 6 s each on one H100 GPU, summing to 16 s.", "r²SCAN relaxation, 2 runs (20 atoms, 224 k-points, spin-polarised): 54 s (5 steps) and 2.1 min (6 steps) on 4 vCPUs (Intel Xeon).", "r²SCAN relaxation (40 atoms, 175 k-points, spin-polarised, 8 steps): 1.8 min on 16 vCPUs (AMD EPYC).", "r²SCAN single point, 6 runs (spin-polarised, light settings): from 1.7 min (20 atoms, 162 k-points) to 54 min (40 atoms, 90 k-points) on 4 vCPUs, summing to 2.3 h.", "r²SCAN single point (40 atoms, 90 k-points, spin-polarised, light settings): 3.1 min on 16 vCPUs (AMD EPYC).", "r²SCAN single point with band energies (20 atoms, 450 k-points, bands at 141 k-points, spin-polarised): 94 s on 4 vCPUs (AMD EPYC).", "Together these used 12 vCPU-hours and 16 s of an H100."]}}